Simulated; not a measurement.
{"formula": "Th2Pd2In", "space_group": "P4/mbm", "property": "surface energy and work function", "of": {"face": "(1 0 0)", "termination": "half a plane of In, with Pd at 1.01 Å beneath it as cut"}, "method": {"name": "r²SCAN on a slab", "program": "dft", "known_error": "In our r²SCAN tests, work functions were 0.2 eV too low on average and up to 0.7 (37 faces of 16 crystals), and five elements' mean surface energies within 21% of measurement; compounds' are untested."}, "notes": ["The surface stress is rough: in our test on one face of a metal, it went from 0.8 to 1.9 N/m with the mesh and the thickness.", "The cut leaves half of one plane on each side, and a face that ends in a whole plane can have very different values.", "The cut breaks 13.1 Th–In (3.49 Å), 13.1 Th–Pd (3.10 Å), 6.6 Pd–In (3.10 Å) and 3.3 Pd–Pd (2.86 Å) bonds per nm², for the two new faces together.", "The slab is bare and stoichiometric. A learned potential (PET-OMat) chose its cut and starting positions, from which r²SCAN relaxed it. A reconstruction may have been missed, and no other thickness was tried.", "The values leave out spin–orbit coupling."], "values": {"surface_energy_J_per_m2": 1.36, "work_function_eV": 3.97, "tensile_surface_stress_averaged_over_directions_N_per_m": 1.1, "outer_atoms_move_out_from_slab_middle_A": {"In": -0.21}}, "structure": {"cell": {"a": 7.891, "c": 3.861}, "sites": [["Th", "4g", 0.1759, 0.6759, 0], ["Pd", "4h", 0.3719, 0.8719, 0.5], ["In", "2b", 0, 0, 0.5]], "relaxed_in": "r²SCAN", "starting_structure": "a calculated one from the Open Quantum Materials Database", "slab": {"atoms": 40, "thickness_A": 15.8, "surface_cell": {"a": 3.86, "b": 15.78, "gamma": 90.0}}}, "ground_state": {"method": "r²SCAN", "program": "dft", "energy_above_hull_meV_per_atom": 0, "magnetic_order": "none"}, "notes_on_the_results": {"notes": ["Another cut of this face gives 1.36 J/m², as the mean of its two sides."]}, "run_times": {"this_property": ["The learned potential PET-OMat, first guess at the structure, which DFT may not use (10 atoms): 8 s on 4 vCPUs (Intel Xeon).", "The learned potential PET-OMat, screening and relaxations of candidate slabs, 3 runs (at most 112 atoms): from 40 s (1 face) to 3.5 min (10 faces) on 16 vCPUs (AMD EPYC), summing to 5.2 min.", "r²SCAN relaxation in a fixed cell, 5 runs (cell with vacuum): from 62 s (20 atoms, 50 k-points, 6 steps) to 3.0 min (30 atoms, 40 k-points, 5 steps) on 16 vCPUs (AMD EPYC), summing to 8.7 min.", "r²SCAN single point, 9 runs: from 20 s (10 atoms, 882 k-points) to 1.7 min (40 atoms, 56 k-points, cell with vacuum) on 16 vCPUs (AMD EPYC), summing to 7.9 min.", "Together these used 5.8 vCPU-hours.", "These runs were for 5 cuts of its faces together."]}}